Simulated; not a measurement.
{"formula": "Mg2SiS4", "space_group": "Pnma", "property": "point defect", "of": {"defect": "Si on Mg's site", "site": ["Mg", "4a", 0, 0, 0]}, "method": {"name": "DD-RSH-CAM supercell at one k-point, with the atoms held where r²SCAN left them after a search in PBEsol, and corrected for its size", "program": "VASP 6.6.1, with our DFT code for the band gap and the permittivities, and pydefect 0.10.1 for the correction", "known_error": "This sort of defect wasn't checked systematically, but donors' levels deeper than 0.1 eV were 0.4 eV from measured ones on average, and anion vacancies' 0.2 eV."}, "notes": ["Only the nearest neighbours are listed, so longer bonds may be left out.", "The remaining notes are on the crystal's structure and ground state.", "The gap in r²SCAN is typically 20 to 30% too narrow, by our tests."], "caution": "Some of these results are doubtful; see the notes after them.", "structure": {"cell": {"a": 12.722, "b": 7.434, "c": 5.926}, "sites": [["Mg", "4a", 0, 0, 0], ["Mg", "4c", 0.2312, 0.25, 0.4927], ["Si", "4c", 0.4105, 0.25, 0.9059], ["S", "4c", 0.065, 0.25, 0.739], ["S", "4c", 0.4078, 0.25, 0.2611], ["S", "8d", 0.1661, 0.5242, 0.2533]], "relaxed_in": "r²SCAN", "starting_structure": "a calculated one from the Materials Project"}, "values": {"host_band_gap_eV": 4.79, "stable_charges": [2, 1, 0, -2], "transition_levels": [{"charges": "+2/+1", "above_valence_band_eV": 2.13, "below_conduction_band_eV": 2.66}, {"charges": "+1/0", "above_valence_band_eV": 2.29, "below_conduction_band_eV": 2.5}, {"charges": "0/-2", "above_valence_band_eV": 4.62, "below_conduction_band_eV": 0.17}]}, "ground_state": {"method": "r²SCAN", "program": "our DFT code", "energy_above_hull_meV_per_atom": 0, "magnetic_order": "none"}, "notes_on_the_results": {"notes": ["Charges from +2 to −2 were calculated, in a supercell of 56 atoms whose images lie 9.5 Å apart. There, at one mean-value k-point, away from Γ, VASP relaxed 18 defect structures with PBEsol, and then, with r²SCAN, the best at each charge that the defect held. A relaxation stops, often at its first step in the second functional, once it is predicted to gain under 4 meV more in the first or 8 meV in the second, and that gain is counted. One that runs out of steps may have up to 50 meV left. The size correction (after Kumagai and Oba) uses a static permittivity of 8.5 to 9.5 by axis. Of two sites it is on the one that is lowest at a charge of +2, by 0.44 eV in PBEsol. Its other charges were started only there, and on another site its levels may differ.", "VASP then ran DD-RSH-CAM on five of the defect's structures and on the perfect cell, with the atoms held. Those are the states that were stable in r²SCAN or might become so, and the hybrid hasn't tested any other charge. The valence-band top is the perfect cell's highest level, moved by r²SCAN's step from its k-point to the true top, and the gap of 4.8 eV is DD-RSH-CAM's by our DFT code. DD-RSH-CAM's share of exact exchange falls from 100% at short range to 22% at long range, which is the inverse of the crystal's electronic permittivity, and is half way between at 0.4 Å.", "As the Fermi level rises through the gap, the defect's charge goes from +2 to +1, then 0, then −2. (+2/+1) lies 2.13 eV above the valence-band top and 2.66 eV below the conduction-band bottom. (+1/0) lies 2.29 eV above the valence-band top and 2.50 eV below the conduction-band bottom. (0/−2) lies 4.62 eV above the valence-band top and 0.17 eV below the conduction-band bottom. It takes more than one electron at once (negative U), and there the charge −1 lies 0.16 eV higher.", "Counting from the valence-band top, the study from r²SCAN's energies, in HSE06's gap of 4.0 eV, has (+2/+1) at 1.64 eV; (+1/0) at 1.95 eV. That puts (+2/+1) 2.39 eV and (+1/0) 2.08 eV below HSE06's conduction-band bottom.", "At a charge of +2, it has 6 S at 2.34 to 2.44 Å, where Mg had 6 S at 2.56 to 2.61 Å. At a charge of +1, with one unpaired electron and 41% of the atoms' spin on one Si, it has 6 S at 2.45 to 2.51 Å, where Mg had 6 S at 2.56 to 2.61 Å. At a charge of 0, it has 6 S at 2.58 to 2.62 Å, where Mg had 6 S at 2.56 to 2.61 Å. At a charge of −2, it has 4 S at 2.20 to 2.75 Å, where Mg had 6 S at 2.56 to 2.61 Å (of which 2 S are now 2.84 to 2.90 Å away).", "That near the conduction-band bottom, and at so high a charge, (0/−2) may not lie in the gap at all, given the error of the correction for the cell's size.", "The charge +1 is stable by only 0.08 eV, which is within this method's error, so it may not be stable at all."]}, "run_times": {"this_property": ["Our DFT code, r²SCAN DFPT permittivity and Born charges with their ground state (28 atoms, 16 k-points, further k-points of its own for the field's response): 49 s on 16 vCPUs (AMD EPYC).", "Our DFT code, RPA@r²SCAN dielectric matrix at one q-point with its ground state (28 atoms, 2 k-points, 2,338 empty bands, 100 eV screening cutoff): 3.3 min on 16 vCPUs (AMD EPYC).", "Our DFT code, DD-RSH-CAM single point (28 atoms, 18 k-points): 2.2 min on 32 vCPUs (Intel Xeon).", "Our DFT code, r²SCAN single point (28 atoms, 16 k-points): 14 s on 4 vCPUs (AMD EPYC).", "Our DFT code, HSE06 single point (28 atoms, 18 k-points): 57 s on 32 vCPUs (AMD EPYC).", "Our DFT code, r²SCAN single point with band energies (28 atoms, 40 k-points, bands at 4 k-points): 11 s on 16 vCPUs (AMD EPYC).", "Our DFT code, r²SCAN DFPT Γ-point phonons, permittivity and Born charges with their ground state (28 atoms, 16 k-points, further k-points of its own for the field's response): 87 s on 16 vCPUs (AMD EPYC).", "pydefect, finite-size charge corrections, 21 runs: 2 to 3 s each on 4 vCPUs, summing to 44 s.", "Its runs, timed or not, include those on the perfect crystal, and the semilocal search for the defect's structures."]}}